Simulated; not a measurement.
{"formula": "TlCaSBr", "space_group": "R3m", "property": "refractive index and optical absorption", "method": {"name": "r²SCAN+rVV10 by independent particles, moved to HSE06's gap, without excitons, local fields, phonons or spin–orbit coupling", "program": "dft", "known_error": "In our tests on 54 crystals with direct gaps over 1.2 eV, it missed the refractive index measured below the gap by 3% on average, while Abbe numbers were about a quarter too high, and absorption near the edge was often only half the measured."}, "notes": ["Local fields would lower the index and the absorption most for light polarised perpendicular to its layers. In our tests on four layered semiconductors, that index less the one within the layers was 0.2 to 0.6 too high, so a large birefringence may be half the real one, and a small one many times too small or of the wrong sign. If p, d or f levels of Tl form a band edge, spin–orbit coupling mixes them, which can shrink the spread between polarisations.", "The onsets share the error of HSE06's gap. In our tests on 150 semiconductors to which it gave 1 to 4 eV, HSE06 missed the measured gap by 0.3 eV on average, and was up to about 1 eV too narrow in ionic ones.", "In our tests on five halides of Tl or Pb, HSE06's gap with the coupling was 0.4 to 1.0 eV narrower than the measured one.", "Coordinates of k are in the reciprocal axes of the conventional cell.", "The remaining notes are on the crystal's structure and ground state.", "Without spin–orbit coupling, the gap in r²SCAN+rVV10 of a halide of Tl or Pb is typically about 10% too narrow.", "With spin–orbit coupling a gap in r²SCAN+rVV10 is usually too narrow, so it needn't be nearer the real one than the gap without."], "caution": "Some of these results are doubtful; see the notes after them.", "structure": {"cell": {"a": 4.102, "c": 23.835}, "sites": [["Tl", "3a", 0, 0, 0], ["Ca", "3a", 0, 0, 0.1937], ["S", "3a", 0, 0, 0.5881], ["Br", "3a", 0, 0, 0.7866]], "relaxed_in": "r²SCAN+rVV10", "starting_structure": "a calculated one from the Alexandria database"}, "values": {"refractive_index_at_long_wavelengths": 2.22, "electronic_permittivity": 4.94, "refractive_index_at_589_nm": 2.34, "refractive_index_at_589_nm_by_polarisation": {"across c": 2.33, "along c": 2.36}, "birefringence_at_long_wavelengths": 0.031, "birefringence_at_589_nm": 0.029, "abbe_number": 14, "onset_of_direct_absorption_at_1_per_μm_eV": 3.83, "onset_above_band_gap_eV": 0.76, "onset_of_direct_absorption_at_10_per_μm_eV": 3.95, "direct_absorption_at_589_nm_per_μm": 0, "efficiency_of_an_ideal_solar_cell_0.5_μm_thick_by_direct_absorption_percent": 0.4}, "ground_state": {"method": "r²SCAN+rVV10", "program": "dft", "energy_above_hull_meV_per_atom": 61, "magnetic_order": "none"}, "notes_on_the_results": {"notes": ["Every transition is moved up by 0.32 eV, which makes the least direct gap 3.59 eV, as in HSE06. The band gap in HSE06 is 3.07 eV, and without phonons nothing is absorbed between the two.", "The transition across r²SCAN+rVV10's least direct gap, at the zone-boundary point k = (0, 0, 1.5), is allowed: its Kane energy 2|p|²/m is 2.68 eV, as a mean over polarisations (0.00 across c and 8.0 along c).", "Some polarisation reaches 1 per μm at 3.62 eV, and at 3.90 eV all of them do, a spread of 0.28 eV. By axis, it is first reached at 3.90 eV across c and 3.62 eV along c.", "Up to 11 eV, the mean ε₂, smoothed by 0.1 eV, has 5 peaks, of which the lowest in energy and the most prominent are 4.6 at 4.2 eV, 9.9 at 5.2 eV, 9.6 at 6.2 eV and 4.3 at 8.0 eV.", "Sunlight (AM1.5G) offers 1.5 mA/cm² above the band gap of 3.07 eV, of which a film 500 nm thick on a mirror, with no reflection at its front, absorbs 0.2 by direct transitions. With only the radiative loss of a perfect absorber with that gap, a film's efficiency would be 0.4%. With so indirect a gap a real film also absorbs with a phonon's help, as silicon does, and could be far more efficient.", "Spin–orbit coupling, which is left out, narrows the least direct gap by 0.13 eV, and may move the onsets by as much."]}, "run_times": {"this_property": ["HSE06 single point with band energies (4 atoms, 100 k-points, bands at 3 k-points): 18 s on 16 vCPUs (Intel Xeon).", "r²SCAN+rVV10 single point with independent-particle optics (4 atoms, 196 k-points, 45 bands, k·p interpolation between the k-points): 34 s on 4 vCPUs (Intel Xeon).", "r²SCAN+rVV10 single point with independent-particle optics (4 atoms, 196 k-points, 1 k-point for the optics, 15 empty bands): 24 s on 4 vCPUs (Intel Xeon).", "Together these used 8.7 vCPU-minutes."]}}